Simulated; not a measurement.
{"formula": "CaGa2MoO6", "space_group": "C2/c", "property": "magnetic ground state among collinear orders", "method": {"name": "r²SCAN+U (U = 2.7 eV on Mo)", "program": "dft", "known_error": "On oxides and halides with a U in our tests, it told rightly whether a magnet has a net moment or is an antiferromagnet in 158 of 184, missed measured ordered moments by 0.3 μB on average, and gave an order to 10 of 11 that really have none. Its competing phases and elements may have used any of our builds. Put on one zero, their energies agreed within 0.13 meV per atom in nine of ten, but about one magnetic run in fifty ended in another state."}, "notes": ["The moments are spins alone, and a site's is that within a sphere whose radius is about 0.4 of its atom's shortest bond. That holds only a third to three quarters of a 4d or 5d ion's spin.", "The gap in r²SCAN+U may be too narrow, but a U on Mo or W can also open a gap in a crystal that is really a metal."], "caution": "Some of these results are doubtful; see the notes after them.", "values": {"magnetic_order": "antiferromagnetic", "kind_of_order_is_decided_in_this_method": true, "net_moment_μB_per_formula_unit": 0.0, "site_moments_μB": {"Mo": [1.1, -1.1]}, "list_of_orders": [{"order": "the ground state's order (spins opposed in all of the Mo–Mo pairs at 5.05 Å, all at 5.19 Å and none at 6.79 Å)", "energy_meV_per_magnetic_atom": -4.6}, {"order": "spins opposed in none of the Mo–Mo pairs at 5.05 Å, all at 5.19 Å and all at 6.79 Å", "energy_meV_per_magnetic_atom": -3.4}, {"order": "spins opposed in half of the Mo–Mo pairs at 5.05 Å, all at 5.19 Å and half at 6.79 Å", "energy_meV_per_magnetic_atom": -3.1}, {"order": "spins opposed in half of the Mo–Mo pairs at 5.05 Å, half at 5.19 Å and none at 6.79 Å", "energy_meV_per_magnetic_atom": -3.1}, {"order": "parallel spins", "energy_meV_per_magnetic_atom": 0}]}, "structure": {"cell": {"a": 9.644, "b": 9.565, "c": 5.421, "beta": 98.72}, "sites": [["Ca", "4e", 0, 0.0893, 0.25], ["Ga", "8f", 0.187, 0.4089, 0.2988], ["Mo", "4e", 0, 0.7227, 0.25], ["O", "8f", 0.1054, 0.2729, 0.0902], ["O", "8f", 0.1214, 0.1125, 0.646], ["O", "8f", 0.139, 0.4242, 0.6224]], "relaxed_in": "r²SCAN+U (U = 2.7 eV on Mo)", "starting_structure": "a calculated one from the Alexandria database"}, "ground_state": {"method": "r²SCAN+U", "program": "dft", "energy_above_hull_meV_per_atom": 57}, "notes_on_the_results": {"notes": ["By their coarse meshes of k-points, the list's energies can be several meV off.", "Spins are opposed in all of the Mo–Mo pairs at 5.05 Å and in all at 5.19 Å. The spins form alternating (110) layers, 3.0 to 3.7 Å apart.", "This is the lowest state found from 11 collinear starts. The list's distances and energies, per Mo, are from rougher runs with fewer k-points, on the structure relaxed from parallel spins. With the full k-points, and relaxed only where that promised a gain, this state lies 4.5 meV per Mo below parallel spins. Relaxing this order promised next to no gain, so its structure is the one to which the parallel start relaxed. The list leaves out further states, from −2.9 up.", "The electrons with a U may settle in several states, and this is the lowest that a search found in this cell."]}}